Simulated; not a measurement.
{"guest": "Sn", "face": "Al₃Ti(110)", "about": "Sn in place of Al, from the face inwards. That bears on whether it gathers at the face of a growing film of Al3Ti, or is buried in it. The face was cut from the crystal with a = 3.83, c = 8.61 Å, with Al outermost.", "method": "Plane-wave PAW DFT in VASP 6.6.1, with its usual datasets at 450 eV. rev-vdW-DF2 made the structures, from the proposals of the learned potential PET-MAD. RPBE, BEEF-vdW and r²SCAN+rVV10 are single points on those, with all lengths scaled to each one's own lattice. The face is an ideal one, in a small cell with no other defect, and energies are electronic unless they say otherwise. The slab is Al42Ti12, 10.8 Å thick with its lowest 18 atoms held, in a cell of 0.70 nm² by 24.3 Å. Its k-mesh is 3×3 for structures and 4×4 shifted for energies, which are extrapolated from a Gaussian smearing of 0.2 eV, and have a dipole correction. The slab's runs have no spin, and each state was tested for a magnet from one start in rev-vdW-DF2. Against rev-vdW-DF2's, lengths are +1.0% in RPBE, +0.1% in BEEF-vdW, -0.4% in r²SCAN+rVV10. The guest is counted from solid α-Sn, and the atom that it replaces from solid Al, which needn't be in equilibrium with this compound.", "search": "One Al atom was replaced in each of 4 of its planes, which belong to 2 unlike sublattices. Energies are compared within each. At each site, PET-MAD relaxed 32 starts up to 1.5 Å off the site, and DFT the lowest one or two that stayed within 2.4 Å of it and left the other atoms on theirs. Any structure in which whole planes of the film had slid was set aside, even if lower, since these values are for the unfaulted film. The guest may be lower between the atoms, on top of the face, or where a neighbour has filled the site, none of which is sought here, and nor is any barrier.", "known_errors": ["Our check against measurements, mostly quoted ones, had only lone atoms in pure metals, with no halogen and only two on a lattice site. It added the interstitials' zero-point energies. For the deepest H's energy against the enthalpy of solution in the bulk, in 14 cases (H), rev-vdW-DF2 was off by a mean 0.11 eV (24% of their mean size), and by 21% in the changes between them, which met our mark. The first figure is 42% in RPBE, 52% in BEEF-vdW and 23% in r²SCAN+rVV10. For the face's state against the deepest, beside the enthalpy of segregation, in 15 cases (C, S, Si and H), rev-vdW-DF2 was off by a mean 0.29 eV (23% of their mean size), and by 56% in the changes between them, which missed our mark. The first figure is 25% in RPBE, 25% in BEEF-vdW and 30% in r²SCAN+rVV10. Those on a lattice site were off by 0.70 eV (50%) and 0.75 eV (79%), against measurements that we had marked beforehand as weak.", "In random samples, the differences between a case's states and tops moved by a mean 0.01 eV (1% of their mean size) and at most 0.10 eV, in 174 cases, with two more k-points each way in rev-vdW-DF2. Lone atoms' formation energies then moved by a mean 0.01 eV (1% of their mean size) and at most 0.14 eV, in 171 cases. The Bader charges' grid wasn't tested.", "Our DFT code, a second code with its own datasets, differed on the energies between states and tops by a mean 0.02 eV (1% of their mean size) and at most 0.14 eV, in 122 cases, and in r²SCAN+rVV10 by a mean 0.02 eV (1% of their mean size) and at most 0.15 eV, in 122 cases. It didn't repeat the formation energies.", "On lattice sites, a larger slab moved those differences in rev-vdW-DF2 by a mean 0.11 eV (13% of their mean size) and at most 0.53 eV, in 18 cases, and the formation energies by a mean 0.09 eV (5% of their mean size) and at most 0.59 eV, in 20 cases.", "Between the atoms, a larger slab moved those differences in rev-vdW-DF2 by a mean 0.08 eV (4% of their mean size) and at most 0.37 eV, in 9 cases, and the formation energies by a mean 0.05 eV (4% of their mean size) and at most 0.20 eV, in 9 cases.", "With three times the starts, on the same potential, 1 of 119 states and 1 of 15 tops were new or over 0.05 eV lower."], "sites": [{"site_under_the_outermost_atoms_Å": 0.0, "sublattice": "A", "the_guest_lies": "in the site", "formation_energy_eV": {"rev-vdW-DF2": -0.4, "RPBE": -0.35, "BEEF-vdW": -0.36, "r²SCAN+rVV10": -0.43, "range": "0.08 eV, 21% of their mean size", "signs": "agree"}, "energy_over_that_at_5.4_Å_eV": {"rev-vdW-DF2": -0.77, "RPBE": -0.88, "BEEF-vdW": -0.94, "r²SCAN+rVV10": -0.86, "range": "0.17 eV, 20% of their mean size", "signs": "agree"}, "in_rev-vdW-DF2": {"move_off_the_site_Å": 0.24, "height_over_the_clean_face's_outermost_atoms_Å": 0.24, "nearest_neighbours_Å": {"Al": [2.8, 2.8, 2.86, 2.92, 2.93], "Ti": [2.94, 2.94]}, "bader_charge_e": -0.95, "largest_move_of_a_film_atom_Å": 0.09, "it_and_its_neighbours_Å": "Sn 0.00 0.00 0.24; Al 2.48 1.27 -0.03; Al -2.48 -1.27 -0.03; Al 0.00 0.00 -2.62; Al 2.23 -1.28 -1.15; Al -2.23 1.29 -1.15; Ti -0.19 -2.54 -1.24; Ti 0.19 2.54 -1.24"}}, {"site_under_the_outermost_atoms_Å": 1.1, "sublattice": "B", "the_guest_lies": "in the site", "formation_energy_eV": {"rev-vdW-DF2": 0.06, "RPBE": 0.18, "BEEF-vdW": 0.21, "r²SCAN+rVV10": 0.1, "range": "0.15 eV, 109% of their mean size", "signs": "agree"}, "energy_over_that_at_4.0_Å_eV": {"rev-vdW-DF2": -0.47, "RPBE": -0.49, "BEEF-vdW": -0.52, "r²SCAN+rVV10": -0.5, "range": "0.05 eV, 10% of their mean size", "signs": "agree"}, "in_rev-vdW-DF2": {"move_off_the_site_Å": 0.26, "height_over_the_clean_face's_outermost_atoms_Å": -0.85, "nearest_neighbours_Å": {"Ti": [2.73, 2.73, 3.13], "Al": [2.83, 2.83, 2.83, 2.83, 3.15, 3.15, 3.15, 3.15]}, "bader_charge_e": -1.05, "largest_move_of_a_film_atom_Å": 0.16, "it_and_its_neighbours_Å": "Sn 0.00 0.00 -0.85; Ti -2.39 -1.26 -1.23; Ti 2.39 1.27 -1.23; Al -2.30 1.39 0.04; Al 0.14 2.68 0.04; Al -0.14 -2.68 0.04; Al 2.30 -1.39 0.04; Ti 0.00 0.00 -3.98; Al -0.18 -2.57 -2.66; Al 2.23 -1.29 -2.65; Al -2.23 1.29 -2.66; Al 0.18 2.57 -2.66"}}, {"site_under_the_outermost_atoms_Å": 4.0, "sublattice": "B", "the_guest_lies": "in the site", "formation_energy_eV": {"rev-vdW-DF2": 0.54, "RPBE": 0.67, "BEEF-vdW": 0.73, "r²SCAN+rVV10": 0.59, "range": "0.19 eV, 30% of their mean size", "signs": "agree"}, "in_rev-vdW-DF2": {"move_off_the_site_Å": 0.04, "height_over_the_clean_face's_outermost_atoms_Å": -3.92, "nearest_neighbours_Å": {"Ti": [2.74, 2.74, 2.74, 2.75], "Al": [2.92, 2.92, 2.92, 2.92, 2.97, 2.97, 2.97, 2.97]}, "bader_charge_e": -0.99, "largest_move_of_a_film_atom_Å": 0.09, "it_and_its_neighbours_Å": "Sn 0.00 0.00 -3.92; Ti -2.42 -1.28 -4.01; Ti 2.42 1.28 -4.01; Ti 0.00 0.00 -6.67; Ti 0.00 0.00 -1.17; Al 2.25 -1.32 -2.60; Al -0.18 -2.60 -2.60; Al 0.18 2.60 -2.60; Al -2.25 1.32 -2.60; Al 0.18 2.59 -5.37; Al -2.24 1.30 -5.37; Al 2.24 -1.30 -5.37; Al -0.18 -2.59 -5.37"}}, {"site_under_the_outermost_atoms_Å": 5.4, "sublattice": "A", "the_guest_lies": "in the site", "formation_energy_eV": {"rev-vdW-DF2": 0.37, "RPBE": 0.52, "BEEF-vdW": 0.57, "r²SCAN+rVV10": 0.43, "range": "0.20 eV, 42% of their mean size", "signs": "agree"}, "in_rev-vdW-DF2": {"move_off_the_site_Å": 0.05, "height_over_the_clean_face's_outermost_atoms_Å": -5.31, "nearest_neighbours_Å": {"Al": [2.77, 2.78, 2.78, 2.79, 2.98, 2.98, 2.99, 2.99], "Ti": [2.87, 2.87, 2.88, 2.88]}, "bader_charge_e": -1.33, "largest_move_of_a_film_atom_Å": 0.13, "it_and_its_neighbours_Å": "Sn 0.00 0.00 -5.31; Al 0.00 0.00 -8.08; Al -2.46 -1.30 -5.34; Al 2.46 1.30 -5.34; Al 0.00 0.00 -2.52; Ti -0.19 -2.55 -3.99; Ti 0.19 2.55 -3.99; Ti -2.21 1.28 -6.64; Ti 2.21 -1.28 -6.64; Al 2.27 -1.33 -3.90; Al -2.27 1.33 -3.90; Al 0.17 2.62 -6.74; Al -0.17 -2.62 -6.74"}}], "run_times": ["rev-vdW-DF2 single points on a crystal at several volumes in VASP, 3 runs (1 to 4 atoms): 364 to 546 s each on 16 vCPUs (AMD EPYC).", "RPBE single points on a crystal at several volumes in VASP, 3 runs (1 to 4 atoms): 19 to 60 s each on 16 vCPUs (AMD EPYC, Intel Xeon).", "BEEF-vdW single points on a crystal at several volumes in VASP, 3 runs (1 to 4 atoms): 347 to 553 s each on 16 vCPUs (AMD EPYC, Intel Xeon).", "r²SCAN+rVV10 single points on a crystal at several volumes in VASP, 3 runs (1 to 4 atoms): 100 to 303 s each on 16 vCPUs (AMD EPYC).", "a search with the learned potential PET-MAD, 5 runs (54 atoms): 29 to 69 s each on 16 vCPUs (AMD EPYC).", "rev-vdW-DF2 relaxation of a slab in VASP, with the learned potential PET-MAD choosing the steps, 6 runs (54 atoms): 500 to 1,062 s each on 16 vCPUs (AMD EPYC, Intel Xeon).", "rev-vdW-DF2 single point on a slab in VASP, with Bader's charges by critic2, 5 runs (54 atoms): 915 to 1,964 s each on 16 vCPUs (AMD EPYC, Intel Xeon).", "RPBE, BEEF-vdW and r²SCAN+rVV10 single points on a slab in VASP, 5 runs (54 atoms): 1,891 to 4,225 s each on 16 vCPUs (AMD EPYC).", "rev-vdW-DF2 test for spin in VASP, 5 runs (54 atoms): 953 to 3,656 s each on 16 vCPUs (AMD EPYC)."]}